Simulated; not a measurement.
{"formula": "Ba2PdPtZn6", "space_group": "Fm-3m", "property": "plasma frequency and Fermi velocity", "method": {"name": "r²SCAN", "program": "The DFT code and BoltzTraP2 26.3.1", "known_error": "In our tests on 28 metals, its plasma frequencies missed the measured ones by 13% in the median and were mostly too high, most of all in the magnets Fe and FeSn, at 1.7 and 2.6 times the measured."}, "notes": ["BoltzTraP2 interpolated the bands from 11921 irreducible k-points. The sums over the Fermi surface are at 300 K, without spin–orbit coupling. The plasma frequency is Drude's, unscreened. All electrons are taken to have one mean free path λ, which isn't calculated. Correlations that make electrons heavier are left out."], "structure": {"cell": {"a": 9.778}, "sites": [["Ba", "8c", 0.25, 0.25, 0.25], ["Pd", "4a", 0, 0, 0], ["Pt", "4b", 0.5, 0.5, 0.5], ["Zn", "24e", 0.2493, 0, 0]], "relaxed_in": "r²SCAN", "starting_structure": "a calculated one from the Alexandria database"}, "values": {"plasma_frequency_eV": 2.81, "rms_fermi_velocity_1e5_m_per_s": 4.29, "resistivity_times_mean_free_path_1e-16_ohm_m2": 32.2}, "ground_state": {"method": "r²SCAN", "program": "dft", "energy_above_hull_meV_per_atom": 51, "magnetic_order": "none"}, "notes_on_the_results": {"notes": ["On their own k-mesh, these sums have 0.38 states per eV and atom at the Fermi level."]}, "run_times": {"this_property": ["r²SCAN single point with band energies, 2 runs (10 atoms, 6×6×6 k-mesh): 15 s (bands at 20 k-points) and 18 s (bands at 45 k-points) on 4 vCPUs (AMD EPYC).", "r²SCAN single point with band energies, 21 runs (10 atoms, 6×6×6 k-mesh): from 11 s (bands at 220 k-points) to 55 s (bands at 1,703 k-points) on 16 vCPUs (AMD EPYC), summing to 11 min.", "BoltzTraP2, band interpolation and Boltzmann transport, 6 runs (10 atoms, 5 bands): from 5 s (20 irreducible k-points) to 51 s (1,540 irreducible k-points) on 4 vCPUs (AMD EPYC), summing to 87 s.", "BoltzTraP2, band interpolation and Boltzmann transport, 2 runs (10 atoms, 5 bands): 3.8 min (4,285 irreducible k-points) and 26 min (11,921 irreducible k-points) on 32 vCPUs (AMD EPYC).", "Together these used 19 vCPU-hours."]}}